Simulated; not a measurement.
{"formula": "LaMgH5", "space_group": "Cmcm", "property": "orbital make-up of the electronic states", "method": {"name": "r²SCAN, with Löwdin's projections of the states", "program": "our DFT code", "known_error": "In our tests on 61 crystals, our DFT code and VASP agreed within 0.05 eV on a centre and 1 point on a share nine times in ten, but another choice of orbitals often changes a share by 10 to 60% of itself, and typically moves a centre by 0.1 eV, or by 0.3 for an early metal's d and 0.7 for a metal's p."}, "notes": ["Our DFT code projects the states on free atoms' orbitals, made orthogonal by Löwdin's method, and our own script averages over energy, so counts and shares are approximate.", "A shell's centre is the mean energy of the middle 80% of its filled states, over all its element's atoms, and its marks are the means around their 10% and 90% points. Its count includes its share of the bonds, so a formally empty shell has one too.", "Energies are from the valence-band top, and states are counted down to −12 eV, or −17 for La 5d. A shell may have gaps between its marks, so its centre is a mean and needn't be a level. Weight in a distant band can pull a mark far out, and the centre too.", "The shares of the highest filled and the lowest empty state are means over any states that are degenerate with them. Those within 0.3 eV can differ, since a flatter band nearby can outweigh that state.", "The rest of the states lies in shells that aren't named, such as most elements' outer s, or in no orbital, as between the atoms. Most metals' empty p shells aren't projected on, so their neighbours' counts and shares take in part of that weight.", "The d shell of La is wide enough to take in part of the neighbours' states, so its weight in the filled states can be too high.", "The f shell of La is empty in the free atom, so its count is mixed in from other states, and its weight in the filled states depends much on the projection.", "r²SCAN puts the empty f levels of La too low, so their share of the lowest empty states can be too high.", "The remaining notes are on the crystal's structure and ground state.", "The gap in r²SCAN is typically 20 to 30% too narrow, by our tests."], "structure": {"cell": {"a": 4.414, "b": 12.598, "c": 4.969}, "sites": [["La", "4c", 0, 0.146, 0.25], ["Mg", "4c", 0, 0.4239, 0.25], ["H", "4c", 0, 0.8541, 0.25], ["H", "8e", 0.2366, 0, 0], ["H", "8f", 0, 0.3165, 0.5164]], "relaxed_in": "r²SCAN", "starting_structure": "a calculated one from the Alexandria database"}, "values": {"filled_shells": {"La 5d": {"electrons_per_atom": 2.0, "centre_eV": -2.8, "lower_mark_eV": -4.7, "upper_mark_eV": -1.1}, "La 4f": {"electrons_per_atom": 0.2, "centre_eV": -1.24, "lower_mark_eV": -3.0, "upper_mark_eV": -0.4}, "H 1s": {"electrons_per_atom": 1.3, "centre_eV": -2.69, "lower_mark_eV": -5.1, "upper_mark_eV": -0.6}}, "shares_within_0.3_eV_of_the_valence_band_top_percent": {"H 1s": 78, "La 5d": 12, "La 4f": 8, "the rest": 2}, "shares_within_0.3_eV_of_the_conduction_band_bottom_percent": {"La 5d": 66, "La 4f": 13, "H 1s": 2, "the rest": 18}, "shares_of_the_highest_filled_state_percent": {"H 1s": 82, "La 4f": 11, "La 5d": 5, "the rest": 2}, "shares_of_the_lowest_empty_state_percent": {"La 5d": 63, "La 4f": 11, "H 1s": 1, "the rest": 25}}, "ground_state": {"method": "r²SCAN", "program": "our DFT code", "energy_above_hull_meV_per_atom": 19, "magnetic_order": "none"}, "run_times": {"this_property": ["Our DFT code, r²SCAN single point with density of states (14 atoms, 180 k-points, 1,859-point k-mesh for the density of states): 17 s on 16 vCPUs (Intel Xeon)."]}}